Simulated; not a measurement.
{"formula": "Na3AlS3", "space_group": "P2_1/c", "property": "spin–orbit splittings at the band edges", "method": {"name": "r²SCAN with spin–orbit coupling", "program": "dft", "known_error": "In our tests on 11 semiconductors with no atom heavier than tellurium, r²SCAN's split-off energies were typically 5% under the measured ones (in Carrier and Wei, arXiv:cond-mat/0403409), while its gaps are usually too narrow, and its spin splittings have had only one test against measurement (Sakano et al., arXiv:1205.3005)."}, "notes": ["The bands, and so the gap, were made self-consistent with spin–orbit coupling, with no atom moved.", "The crystal has an inversion, which with time reversal keeps every level twofold, so no band's spins are split.", "Coordinates of k are in the reciprocal axes of the conventional cell.", "The remaining notes are on the crystal's structure and ground state.", "The gap in r²SCAN is typically 20 to 30% too narrow, by our tests."], "structure": {"cell": {"a": 13.619, "b": 12.053, "c": 7.61, "beta": 98.96}, "sites": [["Na", "4e", 0.0133, 0.2481, 0.0014], ["Na", "4e", 0.1941, 0.5165, 0.5828], ["Na", "4e", 0.2403, 0.6937, 0.0375], ["Na", "4e", 0.2438, 0.1731, 0.4954], ["Na", "4e", 0.3662, 0.088, 0.8898], ["Na", "4e", 0.4742, 0.7363, 0.9207], ["Al", "4e", 0.0733, 0.5063, 0.1748], ["Al", "4e", 0.4347, 0.0216, 0.3197], ["S", "4e", 0.0974, 0.5041, 0.8817], ["S", "4e", 0.1228, 0.6664, 0.3003], ["S", "4e", 0.147, 0.1415, 0.8091], ["S", "4e", 0.371, 0.1848, 0.2376], ["S", "4e", 0.3877, 0.6097, 0.6202], ["S", "4e", 0.3957, 0.5323, 0.0898]], "relaxed_in": "r²SCAN", "starting_structure": "a measured one from the Crystallography Open Database"}, "values": {"r²SCAN_gap_without_the_coupling_eV": 3.65, "r²SCAN_gap_with_the_coupling_eV": 3.65, "valence_top_at": "near k = (0, 0.25, 0)", "conduction_bottom_at": "Γ", "valence_spin_splitting_meV": 0, "valence_spin_splitting_coefficient_α_eV_Å": 0, "conduction_spin_splitting_meV": 0, "conduction_spin_splitting_coefficient_α_eV_Å": 0}, "ground_state": {"method": "r²SCAN", "program": "dft", "energy_above_hull_meV_per_atom": 0, "magnetic_order": "none"}, "notes_on_the_results": {"notes": ["Without the coupling, neither edge is a threefold level that lies clear of the other bands, so no split-off energy is given."]}, "run_times": {"this_property": ["r²SCAN+SOC single point with band energies (56 atoms, 12 k-points, with a search for the band edges over many further k-points): 83 s on 16 vCPUs (Intel Xeon)."]}}